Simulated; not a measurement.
{"formula": "MgNi2O4", "space_group": "Pmmn", "property": "orbital make-up of the electronic states", "method": {"name": "r²SCAN+U (U = 2.4 eV on Ni), with Löwdin's projections of the states", "program": "our DFT code", "known_error": "In our tests on eleven compounds of Cr to Ni, VASP's U, which acts on other orbitals than our DFT code's, gave the d states 1 to 9 points more of the valence edge, in one made the lowest empty state another band's, and moved the d states' centre up by up to 0.4 eV and the anion's p down by up to 0.6 in the five where those were compared, while another choice of orbitals often changes a share by 10 to 60% of itself."}, "notes": ["Our DFT code projects the states on free atoms' orbitals, made orthogonal by Löwdin's method, and our own script averages over energy, so counts and shares are approximate.", "A shell's centre is the mean energy of the middle 80% of its filled states, over all its element's atoms, and its marks are the means around their 10% and 90% points. Its count includes its share of the bonds, so a formally empty shell has one too.", "What a shell has below the lowest energy that is counted, as in the 2s bands of N, O and F, is left out, so its count can be short.", "Energies are from the Fermi level, and states are counted down to −12 eV. A shell may have gaps between its marks, so its centre is a mean and needn't be a level. Weight in a distant band can pull a mark far out, and the centre too.", "The U lowers the filled states of the shell that it acts on and raises the empty ones, so these figures depend on its size.", "Densities of states are of both spins, and are converged to about 5%, except beside narrow peaks and in dips. Those at the Fermi level are averaged over about 0.1 eV, so beside a steep edge they take in its tail.", "The rest of the states lies in shells that aren't named, such as most elements' outer s, or in no orbital, as between the atoms. Most metals' empty p shells aren't projected on, so their neighbours' counts and shares take in part of that weight.", "The remaining notes are on the crystal's structure and ground state.", "r²SCAN+U can choose the wrong magnetic order, or give one to a crystal that really has none."], "caution": "The crystal's structure or ground state is in some doubt; see the notes after the results.", "structure": {"origin_choice": 2, "cell": {"a": 5.713, "b": 10.029, "c": 4.875}, "sites": [["Mg", "2a", 0.25, 0.25, 0.1554], ["Mg", "2b", 0.25, 0.75, 0.5096], ["Ni", "4c", 0, 0, 0], ["Ni", "4e", 0.25, 0.0097, 0.5115], ["O", "4e", 0.25, 0.0987, 0.8541], ["O", "4e", 0.25, 0.6019, 0.2177], ["O", "8g", 0.0006, 0.1123, 0.3215]], "relaxed_in": "r²SCAN+U (U = 2.4 eV on Ni)", "starting_structure": "a calculated one from the Materials Project"}, "values": {"filled_shells": {"Ni 3d": {"electrons_per_atom": 8.1, "centre_eV": -3.89, "lower_mark_eV": -6.3, "upper_mark_eV": -1.8}, "O 2p": {"electrons_per_atom": 5.1, "centre_eV": -3.81, "lower_mark_eV": -6.5, "upper_mark_eV": -1.4}}, "states_at_the_fermi_level_per_eV_per_atom": 0.03, "mean_states_per_eV_per_atom_in_ranges_from_the_fermi_level": {"−1.5 to 0 eV": 0.27, "−0.3 to 0 eV": 0.061, "0 to 0.3 eV": 0.059, "0 to 1.5 eV": 0.19}, "shares_at_the_fermi_level_percent": {"O 2p": 66, "Ni 3d": 31, "the rest": 4}, "states_at_the_fermi_level_per_eV_per_atom_of_its_element": {"Ni 3d": 0.032, "O 2p": 0.034}}, "ground_state": {"method": "r²SCAN+U", "program": "our DFT code", "energy_above_hull_meV_per_atom": 105, "magnetic_order": "antiferromagnetic"}, "notes_on_the_results": {"notes": ["Within 1.5 eV of the Fermi level the density of states, per eV and atom and averaged over about 0.1 eV, is highest (0.89) at the lower end of that range. Within 1.5 eV of the Fermi level it is lowest (0.000) at +1.40 eV.", "The remaining notes are on the crystal's structure and ground state.", "Another structure of this formula, one from our own calculations in space group Imma, lies 102 meV per atom below the crystal.", "The electrons with a U may settle in several states, and this is the lowest that a search found in this cell.", "The crystal comes out as a metal with its U, which suits insulators: a U favours moments, and an order of charges or orbitals that would open a gap can be missed."]}, "run_times": {"this_property": ["Our DFT code, r²SCAN+U single point with density of states (28 atoms, 168 k-points, 1,176-point k-mesh for the density of states, spin-polarised): 6.8 min on 16 vCPUs (Intel Xeon)."]}}